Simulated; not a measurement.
{"formula": "Nd2Zr2O7", "space_group": "Fd-3m", "property": "the optical frequencies, with the atoms that move in each", "method": {"name": "lattice dynamics at Γ, starting from the crystal as relaxed in SCAN", "program": "VASP 6.6.1", "run_in": "SCAN", "as_run": ["VASP calculated the vibrations at Γ from displacements in SCAN, for the relaxed crystal."], "in_general": "The harmonic frequencies at the zone centre of the primitive cell are calculated in the ground state's own method and magnetic order, for a metal or an insulator. They leave out the longitudinal shift, anharmonicity and the rest of the zone, so they can't show that a crystal is stable. Against 15 or more crystals' measurements, r²SCAN's and HSE06's highest frequency was typically 2 or 3% off, more if soft. Our DFT code gives the force constants, or VASP the forces on displaced atoms, from which our own scripts take them. The scripts impose the crystal's symmetry and the acoustic sum rule, and find the modes.", "caveats": ["Our PAW files hold the 4f electrons of Nd in the core, as those of a trivalent ion, so its 4f moments and levels are left out unless a method treats that shell by name."]}, "notes": ["VASP calculated the vibrations at Γ from displacements in SCAN, for the relaxed crystal."], "structure": {"origin_choice": 2, "cell": {"a": 10.69}, "sites": [["Nd", "16c", 0, 0, 0], ["Zr", "16d", 0.5, 0.5, 0.5], ["O", "8a", 0.125, 0.125, 0.125], ["O", "48f", 0.4156, 0.125, 0.125]], "relaxed_in": "SCAN", "starting_structure": "a measured one from the Crystallography Open Database"}, "values": {"lowest_optical_vibration_at_Γ_in_cm⁻¹": 43, "highest_vibration_at_Γ_without_the_longitudinal_shift_in_cm⁻¹": 756}, "notes_on_the_results": {"notes": ["Optical vibrations at Γ in cm⁻¹, each with the element that has the largest share of its kinetic energy: 43 (×3, 99% Nd), 84 (×2, 92% Nd), 92 (×3, 44% Nd), 122 (×3, 79% Nd), 130 (×2, 66% O), 133 (×3, 94% Zr), 191 (×3, 49% Zr), 211 (×3, 93% O), 236 (75% Nd), 249 (×3, 100% O), 287 (×3, 96% O), 295 (89% Zr), 307 (×3, 100% O), 324 (×3, 46% Zr), 325 (×2, 100% O), 360 (83% O), 376 (×3, 85% O), 388 (×2, 60% Zr), 409 (×3, 100% O), 491 (100% O), 499 (×3, 90% O), 530 (×3, 100% O), 562 (×3, 100% O), 566 (×3, 98% O), 756 (×3, 100% O). In a polar crystal these are the transverse frequencies.", "Each element's frequency in cm⁻¹, if one of its atoms moved in every primitive cell, all in step, with the other atoms held, as a root mean square over sites and directions: Nd 137, Zr 238 and O 428. The root mean square of all the frequencies at Γ, with the three acoustic ones as zero, is 361 cm⁻¹."]}, "run_times": {"this_calculation": ["VASP, SCAN forces in one displaced cell for Γ phonons, 10 runs (22 atoms, 3×3×3 k-mesh): 1.9 to 4.5 min each on 16 vCPUs, summing to 28 min."]}}